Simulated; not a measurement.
{"formula": "CsCeAgS3", "space_group": "Cmcm", "property": "Bader charges", "method": {"name": "r²SCAN+rVV10, with Bader's analysis of the density", "program": "our DFT code", "known_error": "In our tests on over 100 crystals, our DFT code's and VASP's mean charges of an element differed by 0.01 e in the median, and by about 0.3 e at most, in perchlorates, where our DFT code's match a calculation with all the electrons."}, "notes": ["A Bader charge is not an oxidation state: in a salt it's usually smaller, and in an alloy it also counts how the atoms share the space.", "Our own script averages the atoms' charges, and gives any maximum of the density on a bond between two like atoms of a non-metal or metalloid to those atoms.", "The remaining notes are on the crystal's structure and ground state.", "r²SCAN leaves the 4f electron of trivalent Ce at the Fermi level, which can make an insulator a metal. A partly filled 4f shell has several states in r²SCAN, and a calculation can end in one that is up to 0.1 eV per atom above the lowest.", "r²SCAN+rVV10 puts Cu's and Ag's filled d levels too high, so such a compound's gap is typically 0.6 to 1.1 eV too narrow, and can close."], "caution": "The crystal's structure or ground state is in some doubt; see the notes after the results.", "structure": {"cell": {"a": 4.149, "b": 15.026, "c": 10.567}, "sites": [["Cs", "4c", 0, 0.2589, 0.25], ["Ag", "4c", 0, 0.5428, 0.25], ["Ce", "4a", 0, 0, 0], ["S", "4c", 0, 0.9446, 0.25], ["S", "8f", 0, 0.3824, 0.5408]], "relaxed_in": "r²SCAN+rVV10", "starting_structure": "a calculated one, made by putting other elements into a structure from the Materials Project or the Crystallography Open Database and relaxing it with the learned potential PET-OMat"}, "values": {"mean_charges_e": {"Cs": 0.82, "Ag": 0.3, "Ce": 1.94, "S": -1.02}, "mean_basin_volumes_Å3": {"Cs": 36.4, "Ag": 19.6, "Ce": 18.4, "S": 30.1}}, "ground_state": {"method": "r²SCAN+rVV10", "program": "our DFT code", "energy_above_hull_meV_per_atom": 0, "magnetic_order": "none"}, "notes_on_the_results": {"notes": ["The remaining notes are on the crystal's structure and ground state.", "Its Ce comes out tetravalent, with no moment, which is doubtful in a compound without N, O, F or Cl: in our tests Ce was trivalent in all 30 such compounds that had a gap and a measured structure, though most of their formulas ask for that. So the real crystal, if it exists, may have moments on Ce, and then a narrower gap or none, whatever the method's usual error."]}, "run_times": {"this_property": ["Our DFT code, r²SCAN+rVV10 single point with Bader charges (12 atoms, 120 k-points): 91 s on 4 vCPUs (Intel Xeon)."]}}